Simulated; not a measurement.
{"formula": "Ag2ScAlTe4", "space_group": "I-4", "property": "lattice thermal conductivity", "of": {"temperature_K": 600}, "method": {"name": "the phonons' Boltzmann equation with three-phonon, four-phonon and isotope scattering, and wave-like tunnelling between branches, on forces from r²SCAN+rVV10", "program": "The DFT code, phono3py 4.13 and FourPhonon 1.3, with our own scripts for the force constants", "known_error": "In our tests near 300 K, some in PBEsol, crystals that were too anharmonic for this method or had imaginary modes came out at 0.3 to 4 times the measured value."}, "notes": ["The crystal is taken as perfectly ordered, and any mixing of its elements on one kind of site, as in a solid solution, would usually lower the conductivity, and greatly if their masses differ widely.", "An element's sites are numbered in the order in which the structure lists them.", "Wavevectors q are in the reciprocal axes of the conventional cell.", "The values leave out spin–orbit coupling.", "The remaining notes are on the crystal's structure and ground state.", "r²SCAN+rVV10 puts Cu's and Ag's filled d levels too high, so such a compound's gap is typically 0.6 to 1.1 eV too narrow, and can close."], "caution": "Some of these results are doubtful; see the notes after them.", "values": {"conductivity_W_per_m_K": null}, "structure": {"cell": {"a": 6.351, "c": 12.629}, "sites": [["Ag", "2a", 0, 0, 0], ["Ag", "2c", 0, 0.5, 0.25], ["Sc", "2b", 0, 0, 0.5], ["Al", "2d", 0, 0.5, 0.75], ["Te", "8g", 0.2386, 0.2623, 0.63]], "relaxed_in": "r²SCAN+rVV10", "starting_structure": "a calculated one from the Alexandria database"}, "ground_state": {"method": "r²SCAN+rVV10", "program": "dft", "energy_above_hull_meV_per_atom": 100, "magnetic_order": "none"}, "notes_on_the_results": {"notes": ["The conductivity isn't settled, since in displacements as large as thermal motion's at 600 K the cubic forces are 33.5% of the harmonic ones, and we trust force constants of the lattice at rest only up to 30%. The fitted force constants give no imaginary phonon.", "Its phonons' widths are on average 13.1% of their frequencies, where we trust this perturbation theory only up to 8%. Without four-phonon scattering, whose calculated rates are unsure once they are so high, the mean width would be 6.8%. The solution itself came to 0.35 W/(m K), as a mean over directions. That and the figures below may be far off, and count as no values. In our tests, crystals that were too anharmonic mostly came out at 0.4 to 0.9 times their measured conductivities, but CuI at 4 times. The force constants were fitted to the forces in 178 randomly displaced supercells, with Born charges found by perturbation theory with r²SCAN.", "By direction, the solution came to 0.35 W/(m K) in the plane of a and b, and 0.35 along c.", "The heat capacity is 1.29 MJ/(m³ K). In displacements as large as classical thermal motion's, the cubic forces are 33% of the harmonic ones. The strongest bonds set that figure, which says little of a loosely held atom. Over all the modes, most of which carry little heat, the phonons' widths are on average 13.1% of their frequencies, and would be 6.8% without four-phonon scattering. Four-phonon collisions make 44% of the scattering of those that carry the heat.", "Half of the heat is carried by phonons below 18 cm⁻¹, and nine tenths below 78, in a spectrum that reaches 316 and whose widest gap runs from 147 to 237. Half is carried by free paths of over 7.5 nm, in modes that hold 0.66% of the heat capacity. Half is carried by phonons that are faster than 1.3 km/s, and half by those that live longer than 5.7 ps. These medians follow whichever modes still carry the heat, so more scattering can raise them.", "By frequency, in steps of 10 cm⁻¹ from zero, the shares of the heat are 20, 34, 8, 9, 6, 4, 4, 5, 3 and 2%, with 4% above 100. By branch, counted from the lowest at each wavevector, the first 6 carry 26, 26, 11, 3, 7 and 4%, and the other 18 together 23%.", "These are the 8 modes with the largest shares of the heat on this mesh of 1,210 wavevectors, each with its number of equivalent wavevectors, its frequency, speed and lifetime, and their joint share: branch 1 at q = (1/11, 0, 0), ×4, 7 cm⁻¹, 1.4 km/s, 58 ps, 5.0%; branch 2 at q = (1/11, 0, 0), ×4, 7 cm⁻¹, 1.5 km/s, 47 ps, 4.4%; branch 2 at q = (1/11, 0, 1/5), ×8, 12 cm⁻¹, 1.5 km/s, 20 ps, 3.8%; branch 1 at q = (1/11, 0, 1/5), ×8, 8 cm⁻¹, 1.1 km/s, 40 ps, 3.8%; branch 3 at q = (0, 0, 1/5), ×2, 18 cm⁻¹, 3.2 km/s, 14 ps, 3.5%; branch 3 at q = (1/11, 0, 0), ×4, 15 cm⁻¹, 3.1 km/s, 7.8 ps, 3.4%; branch 2 at q = (1/11, 1/11, 1/5), ×8, 11 cm⁻¹, 1.2 km/s, 23 ps, 2.4%; branch 2 at q = (1/11, 1/11, 0), ×4, 11 cm⁻¹, 1.5 km/s, 25 ps, 2.3%. The modes nearest Γ also stand for the longer waves that the mesh misses, so their shares, and those of the lowest frequencies, depend on the mesh. The four-phonon rates are sampled at random, so the lifetime and share of a mode that is scattered mostly that way can be far off.", "It would be 65% higher without four-phonon scattering, the same with one isotope of each element, and the same by relaxation times, which treat every collision as resisting the flow. Tunnelling between modes gives 39% of it, or 0.14 W/(m K), which is left out of the shares of the heat above. Our own correction for the longest sound waves, which phono3py's mesh samples poorly, gives 9% of the conductivity. In grains of 100 nm, whose walls scatter every phonon, it is 0.32 W/(m K), or 91% as much. That includes 0.14 W/(m K) of tunnelling, which was calculated again with the walls' scattering added to the modes' widths. Of the heat in those grains, tunnelling aside, half is carried below 22 cm⁻¹ and nine tenths below 81, and the lowest three branches carry 56%. Tunnelling isn't calculated again for the mean values without four-phonon scattering and with one isotope of each element, but is held at 0.14 W/(m K).", "By the fitted force constants, the lowest optical mode at Γ is 26 cm⁻¹, moving the atoms mostly perpendicular to c, with 52% of its kinetic energy on Ag (29% on Ag2 and 23% on Ag1) and 45% on Te; and the lowest mode of the waves that double the cell, at q = (1/2, 0, 1/2), is 21 cm⁻¹, with 52% of its kinetic energy on Ag (29% on Ag2 and 23% on Ag1) and 47% on Te. Under 40 cm⁻¹ the fit can be off by tens of cm⁻¹, and can hide a weak instability. A mode can be low because its atoms are heavy, so these shares needn't show which atom is held most loosely.", "At 600 K its phonons are strongly damped. Heat then also shifts their frequencies, which is left out, and can change the value by a third or more.", "A separate calculation of its harmonic spectrum, by frozen waves, found no imaginary mode at its own wavevectors."]}, "run_times": {"this_property": ["Drawing of randomly displaced supercells: 1 s on 4 vCPUs (Intel Xeon).", "r²SCAN+rVV10 single point, 162 runs: from 8 s (24 atoms, 12 k-points) to 53 s (40 atoms, 16 k-points) on 16 vCPUs, summing to 49 min.", "r²SCAN+rVV10 single point, 20 runs (24 atoms, 9 k-points): 28 to 40 s each on 4 vCPUs (Intel Xeon), summing to 11 min.", "r²SCAN DFPT permittivity and Born charges with their ground state (8 atoms, 75 k-points, further k-points of its own for the field's response): 23 s on 16 vCPUs (Intel Xeon).", "phono3py and FourPhonon, phonon Boltzmann transport with three-phonon scattering and randomly sampled four-phonon processes, after a fit of force constants to given forces (8 atoms, 1,210 three-phonon q-points): 4.6 min on 16 vCPUs (AMD EPYC).", "Together these used 15 vCPU-hours."]}}